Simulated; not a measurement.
{"formula": "Au3AlSn", "space_group": "C2/m", "property": "Bader charges", "method": {"name": "r²SCAN, with Bader's analysis of the density", "program": "our DFT code", "known_error": "In our tests on over 100 crystals, our DFT code's and VASP's mean charges of an element differed by 0.01 e in the median, and by about 0.3 e at most, in perchlorates, where our DFT code's match a calculation with all the electrons."}, "notes": ["Sites are numbered by element in the order of the structure's list, and are given only where an element's atoms differ by 0.05 e or more.", "A Bader charge is not an oxidation state: in a salt it's usually smaller, and in an alloy it also counts how the atoms share the space.", "Our own script averages the atoms' charges, and gives any maximum of the density on a bond between two like atoms of a non-metal or metalloid to those atoms.", "Electrons between the atoms, as in an electride, count as an atom's unless the density has a maximum there.", "The values leave out spin–orbit coupling."], "structure": {"cell": {"a": 15.654, "b": 4.043, "c": 6.78, "beta": 98.95}, "sites": [["Au", "4i", 0.0282, 0, 0.3129], ["Au", "4i", 0.1591, 0, 0.6655], ["Au", "4i", 0.315, 0, 0.0205], ["Al", "4i", 0.0877, 0, 0.9884], ["Sn", "4i", 0.3374, 0, 0.6199]], "relaxed_in": "r²SCAN", "starting_structure": "a calculated one from the Alexandria database"}, "values": {"mean_charges_e": {"Au": -0.93, "Al": 1.99, "Sn": 0.79}, "charges_of_unlike_sites_e": {"Au1": -1.16, "Au2": -0.62, "Au3": -0.99}, "mean_basin_volumes_Å3": {"Au": 26.0, "Al": 7.1, "Sn": 20.8}}, "ground_state": {"method": "r²SCAN", "program": "our DFT code", "energy_above_hull_meV_per_atom": 78, "magnetic_order": "none"}, "run_times": {"this_property": ["Our DFT code, r²SCAN single point with Bader charges (10 atoms, 480 k-points): 17 s on 16 vCPUs (AMD EPYC)."]}}